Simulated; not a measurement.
{"formula": "Pt2CuAu", "space_group": "C2/m", "property": "Bader charges", "method": {"name": "r²SCAN, with Bader's analysis of the density", "program": "our DFT code", "known_error": "In our tests on over 100 crystals, our DFT code's and VASP's mean charges of an element differed by 0.01 e in the median, and by about 0.3 e at most, in perchlorates, where our DFT code's match a calculation with all the electrons."}, "notes": ["A Bader charge is not an oxidation state: in a salt it's usually smaller, and in an alloy it also counts how the atoms share the space.", "Our own script averages the atoms' charges, and gives any maximum of the density on a bond between two like atoms of a non-metal or metalloid to those atoms.", "Electrons between the atoms, as in an electride, count as an atom's unless the density has a maximum there.", "The values leave out spin–orbit coupling."], "structure": {"cell": {"a": 9.319, "b": 2.774, "c": 4.737, "beta": 102.1}, "sites": [["Pt", "4i", 0.2577, 0, 0.759], ["Cu", "2a", 0, 0, 0], ["Au", "2d", 0, 0.5, 0.5]], "relaxed_in": "r²SCAN", "starting_structure": "a calculated one from the Alexandria database"}, "values": {"mean_charges_e": {"Pt": -0.18, "Cu": 0.43, "Au": -0.08}, "mean_basin_volumes_Å3": {"Pt": 16.4, "Cu": 10.7, "Au": 16.5}}, "ground_state": {"method": "r²SCAN", "program": "our DFT code", "energy_above_hull_meV_per_atom": 30, "magnetic_order": "none"}, "run_times": {"this_property": ["Our DFT code, r²SCAN single point with Bader charges (4 atoms, 3,456 k-points): 25 s on 16 vCPUs (Intel Xeon)."]}}